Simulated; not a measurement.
{"material": "amorphous B₄₄Si₃₄C₂₂ at 2.098 g/cm³", "nominal_atomic_percent": {"B": 44.0, "C": 22.0, "Si": 34.0}, "how_its_cells_were_made": "Learned potentials (NEPs) cooled 6 melts of about 100 atoms (starting temperature 3000 to 3200 K) at 6.5 to 110 K/ps, at the stated density. Of several coolings of each, the amorphous one of lowest energy was annealed by the learned potential PET-MAD. The amorphous ones were 1 from NEP89 and 4 from the NEP fitted to PBEsol. VASP, in r²SCAN+rVV10 without spin, then relaxed each glass's atoms at 0 K. Springs hindered gas molecules from forming while it was hot. The density is an input. So fast a quench leaves far more dangling bonds than a real film has, and the composition may really crystallise or unmix.", "caution": "Some of these results are doubtful; see the notes after them.", "remarks": ["Some of these results are doubtful; see the notes after them."], "cell": "Number 3 of 5. One cell's values scatter about the glass's.", "atoms_in_the_cell": {"B": 44, "C": 22, "Si": 34}, "structure": {"method": "A learned potential's quench, last relaxed in r²SCAN+rVV10 by our DFT code.", "cubic_cell_side_angstrom": 11.029, "positions_angstrom": {"B": [[2.55, 8.27, 0.11], [10.75, 9.71, 2.65], [1.46, 7.18, 10.26], [6.57, 1.04, 9.03], [8.11, 4.68, 6.68], [4.66, 1.54, 1.03], [0.46, 10.38, 6.96], [4.36, 10.75, 7.62], [5.68, 9.45, 5.3], [8.31, 4.17, 2.95], [0.09, 7.34, 9.29], [6.28, 5.12, 8.61], [6.49, 5.24, 6.84], [7.23, 0.99, 10.59], [3.34, 0.92, 2.7], [4.92, 3.22, 0.87], [1.52, 6.63, 8.68], [9.02, 8.05, 3.98], [2.95, 10.75, 0.52], [1.52, 0.55, 7.14], [8.65, 0.35, 4.48], [2.18, 6.49, 0.58], [2.35, 10.67, 2.17], [0.58, 8.72, 6.27], [6.94, 2.08, 7.74], [5.87, 10.47, 8.55], [1.67, 9.69, 0.8], [5.45, 7.89, 4.87], [8.67, 8.58, 1.43], [1.68, 5.61, 7.29], [2.13, 8.3, 5.54], [5.8, 10.55, 6.63], [5.85, 1.75, 6.29], [10.0, 7.9, 6.21], [7.22, 0.16, 7.57], [7.05, 3.9, 7.89], [8.54, 3.14, 7.37], [2.27, 4.58, 0.7], [8.25, 10.78, 1.74], [6.31, 4.07, 1.48], [8.48, 5.78, 5.3], [7.37, 9.33, 10.55], [10.15, 9.69, 6.16], [4.38, 10.55, 2.85]], "C": [[6.47, 5.69, 1.31], [3.6, 7.22, 0.8], [3.82, 4.34, 0.73], [6.44, 2.4, 5.01], [4.86, 1.08, 2.53], [4.64, 0.87, 6.58], [7.35, 3.14, 2.27], [9.14, 7.15, 5.2], [5.23, 6.95, 3.68], [4.17, 0.41, 11.0], [7.68, 0.21, 3.18], [7.96, 8.08, 2.78], [7.39, 10.71, 0.39], [1.26, 9.63, 2.47], [8.29, 8.1, 10.99], [7.72, 5.12, 4.05], [5.23, 9.44, 2.08], [9.64, 10.32, 4.8], [6.06, 9.3, 9.66], [9.64, 9.96, 1.57], [5.88, 6.13, 9.71], [9.94, 9.3, 3.86]], "Si": [[10.03, 3.26, 8.88], [8.06, 1.77, 5.88], [0.8, 3.07, 1.13], [1.15, 5.9, 2.27], [1.95, 2.28, 3.2], [2.96, 0.71, 5.74], [6.91, 6.48, 2.92], [2.51, 9.63, 7.33], [5.4, 6.94, 6.76], [8.94, 9.88, 7.76], [2.05, 8.17, 3.45], [3.06, 6.44, 6.06], [9.71, 8.7, 9.74], [2.95, 8.1, 9.09], [5.29, 7.75, 8.95], [4.2, 7.9, 2.42], [9.04, 4.52, 10.66], [4.4, 1.01, 9.2], [3.03, 4.31, 2.68], [10.98, 6.69, 7.43], [6.5, 1.72, 3.24], [4.86, 5.89, 0.34], [6.71, 9.54, 3.32], [1.15, 3.9, 8.04], [10.1, 4.54, 1.82], [5.53, 10.17, 0.35], [6.27, 4.26, 4.97], [10.82, 10.36, 0.04], [3.66, 9.73, 4.72], [0.23, 1.62, 10.28], [7.49, 6.3, 10.83], [7.59, 2.79, 0.41], [4.29, 5.41, 4.29], [2.06, 1.78, 8.67]]}}, "density": {"method": "It's an input.", "g_per_cm3": 2.1}, "pressure": {"method": "The static pressure at that density, in r²SCAN+rVV10 by our DFT code.", "known_error": "It was within 1.5 GPa of VASP's in 19 films. It depends on the quench, and isn't a prediction of a deposited film's stress.", "gpa": -6.3}, "thermal_conductivity": {"method": "Calculated by the harmonic theory of Allen and Feldman, in r²SCAN+rVV10 without spin, by our plane-wave PAW DFT code. That relaxed the cell's atoms again at its volume, to 0.003 eV/Å, and found its force constants by perturbation theory, at 500 eV and the k-point (¼, ¼, ¼). They were interpolated to 4×4×4 wavevectors. The long-ranged forces of the Born charges are left out in this cell, where the filled and empty levels at that k-point, which may be a defect's, lie within 0.5 eV, and the levels there are smeared by 0.05 eV. A mode's diffusivity sums its couplings to the others by the heat flux, and we gave that sum's delta function a Gaussian's standard deviation of 1.6 meV, which is four spacings of the lower half of the modes. The modes have Bose–Einstein statistics, and the structure is frozen at every temperature. Anharmonicity, the long free paths of sound waves, any electrons' heat and a film's interfaces are left out.", "known_error": "It failed its check, and can read far too low. For 17 films of silicon nitride, silicon and carbon at room temperature, it gave a median 0.7 of the measured value, and 0.4 to 1.0 for eight in ten. It told them apart no better than one constant does. Hydrogenated silicon came out at a third of the measured value, and a bulk diamond-like carbon at under a tenth. Three carbon films read 0.8 to 1.5 at room temperature, and 0.4 to 0.9 at 100 K.", "cautions": ["Some of these results are doubtful; see the notes after them."], "at_300_k_w_per_m_k": 0.884, "along_x_y_and_z_at_300_k_w_per_m_k": [0.838, 0.898, 0.916], "by_temperature_w_per_m_k": {"100 K": 0.389, "150 K": 0.587, "200 K": 0.725, "250 K": 0.819, "300 K": 0.884, "400 K": 0.963, "500 K": 1.01, "600 K": 1.03}, "notes_on_the_results": {"cautions": ["In this cell, halving or doubling the Gaussian changes the value at 100 K by 13%."]}}, "notes_on_the_results": {"caution": ["Some or all of this glass's cells have partly unmixed, into domains about as wide as a cell. So the values can depend on the cell's size, and needn't be a uniform glass's."], "remarks": ["1 of the 6 melts ended with crystallites or stacked layers, and is left out.", "The cells that count have small voids, as 2% of their volume lies over 2.5 Å from any atom."]}, "run_times": ["r²SCAN+rVV10 relaxation, perturbation theory and Allen–Feldman sums in our DFT code (100 atoms): 430 s on 16 vCPUs (AMD EPYC)."]}